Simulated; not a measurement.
{"formula": "Ni4Mo4O17(O2)", "space_group": "P1", "property": "electric field gradients and quadrupole couplings", "method": {"name": "r²SCAN+U (U = 2.4 eV on Ni and 2.7 eV on Mo)", "program": "our DFT code", "known_error": "In our tests on 74 crystals, none a known magnet or with a U, 83 quadrupole couplings lay typically 10% from the measured ones, but small ones can be far off, and in four salts with nearly degenerate d orbitals Fe's Mössbauer splittings were mostly 1.6 to 3 times too large."}, "notes": ["The gradients are for atoms at rest. Vzz is the tensor's principal value of largest size. A coupling is the size of eQVzz/h, for the isotope's tabulated quadrupole moment Q (Stone, IAEA, INDC(NDS)-0833, 2021). A site's number counts its element's sites in the structure's order.", "The gradient at Ni1, Ni2, Ni3 and Ni4 is less sure than the known error says. In our repeats of gradients over 0.3 × 10²¹ V/m² that passed our other checks, our DFT code's and VASP's sizes differed by over a quarter at 17 of 48 sites of Ni and 12 of 44 of Ir, against 4% of all others.", "The gradients are those of the magnetic state, whose order, uneven filling of the orbitals or slight distortion can give a site a gradient or an asymmetry that the structure's symmetry forbids. Where it makes a site's atoms differ, the largest is given. An NQR line leaves out the hyperfine field of that order, which would split it.", "The remaining notes are on the crystal's structure and ground state.", "In our tests on oxides, the gap in r²SCAN with a U missed measured ones by 0.5 eV on average, and was about as often too wide as too narrow.", "r²SCAN+U can choose the wrong magnetic order, or give one to a crystal that really has none."], "caution": "Some of these results are doubtful; see the notes after them.", "structure": {"cell": {"a": 6.813, "b": 6.866, "c": 9.24, "alpha": 76.84, "beta": 84.47, "gamma": 75.92}, "sites": [["Ni", "1a", 0, 0, 0], ["Ni", "1a", 0.0368, 0.1809, 0.2711], ["Ni", "1a", 0.3272, 0.4887, 0.6749], ["Ni", "1a", 0.3839, 0.667, 0.9422], ["Mo", "1a", 0.1929, 0.6354, 0.2873], ["Mo", "1a", 0.1983, 0.0296, 0.655], ["Mo", "1a", 0.4412, 0.1322, 0.0251], ["Mo", "1a", 0.9396, 0.5374, 0.9191], ["O", "1a", 0.0376, 0.4619, 0.296], ["O", "1a", 0.0313, 0.5244, 0.7381], ["O", "1a", 0.0538, 0.8998, 0.2223], ["O", "1a", 0.066, 0.7001, 0.9847], ["O", "1a", 0.1104, 0.0561, 0.4787], ["O", "1a", 0.2811, 0.6091, 0.4632], ["O", "1a", 0.3199, 0.9673, 0.9576], ["O", "1a", 0.3378, 0.1466, 0.2036], ["O", "1a", 0.3361, 0.7641, 0.7188], ["O", "1a", 0.3513, 0.2049, 0.6475], ["O", "1a", 0.3942, 0.3835, 0.9009], ["O", "1a", 0.4031, 0.5812, 0.1649], ["O", "1a", 0.6516, 0.4491, 0.6132], ["O", "1a", 0.6815, 0.6411, 0.9136], ["O", "1a", 0.7002, 0.03, 0.0348], ["O", "1a", 0.7064, 0.5857, 0.5243], ["O", "1a", 0.7717, 0.2132, 0.3097], ["O", "1a", 0.9898, 0.2836, 0.0397], ["O", "1a", 0.9869, 0.0832, 0.7767]], "relaxed_in": "r²SCAN+U (U = 2.4 eV on Ni and 2.7 eV on Mo)", "starting_structure": "a calculated one from the Alexandria database"}, "values": {"sites": {"Ni1": {"Vzz_1e21_V_per_m2": -2.19, "asymmetry": 0.69, "isotope": "61Ni", "quadrupole_coupling_size_MHz": 8.57, "highest_NQR_line_MHz": 4.61}, "Ni2": {"Vzz_1e21_V_per_m2": 2.62, "asymmetry": 0.64, "isotope": "61Ni", "quadrupole_coupling_size_MHz": 10.2, "highest_NQR_line_MHz": 5.46}, "Ni3": {"Vzz_1e21_V_per_m2": 5.36, "asymmetry": 0.47, "isotope": "61Ni", "quadrupole_coupling_size_MHz": 21.0, "highest_NQR_line_MHz": 10.9}, "Ni4": {"Vzz_1e21_V_per_m2": -2.13, "asymmetry": 0.39, "isotope": "61Ni", "quadrupole_coupling_size_MHz": 8.33, "highest_NQR_line_MHz": 4.27}, "Mo1": {"Vzz_1e21_V_per_m2": -3.45, "asymmetry": 0.5, "isotope": "95Mo", "quadrupole_coupling_size_MHz": 1.83, "highest_NQR_line_MHz": 0.526}, "Mo2": {"Vzz_1e21_V_per_m2": -4.38, "asymmetry": 0.33, "isotope": "95Mo", "quadrupole_coupling_size_MHz": 2.33, "highest_NQR_line_MHz": 0.685}, "Mo3": {"Vzz_1e21_V_per_m2": -3.59, "asymmetry": 0.97, "isotope": "95Mo", "quadrupole_coupling_size_MHz": 1.91, "highest_NQR_line_MHz": 0.508}, "Mo4": {"Vzz_1e21_V_per_m2": -2.8, "asymmetry": 0.92, "isotope": "95Mo", "quadrupole_coupling_size_MHz": 1.49, "highest_NQR_line_MHz": 0.399}, "O1": {"Vzz_1e21_V_per_m2": 4.52, "asymmetry": 0.37, "Vzz_axis": "at 20° to its shortest bond (to Mo)", "isotope": "17O", "quadrupole_coupling_size_MHz": 2.8, "highest_NQR_line_MHz": 0.818}, "O2": {"Vzz_1e21_V_per_m2": 3.15, "asymmetry": 0.58, "Vzz_axis": "at 29° to its shortest bond (to Mo)", "isotope": "17O", "quadrupole_coupling_size_MHz": 1.95, "highest_NQR_line_MHz": 0.553}, "O3": {"Vzz_1e21_V_per_m2": -4.36, "asymmetry": 0.98, "isotope": "17O", "quadrupole_coupling_size_MHz": 2.7, "highest_NQR_line_MHz": 0.716}, "O4": {"Vzz_1e21_V_per_m2": 3.3, "asymmetry": 0.69, "Vzz_axis": "towards a neighbouring Mo", "isotope": "17O", "quadrupole_coupling_size_MHz": 2.04, "highest_NQR_line_MHz": 0.569}, "O5": {"Vzz_1e21_V_per_m2": 4.61, "asymmetry": 0.46, "Vzz_axis": "towards a neighbouring Mo", "isotope": "17O", "quadrupole_coupling_size_MHz": 2.86, "highest_NQR_line_MHz": 0.824}, "O6": {"Vzz_1e21_V_per_m2": 3.92, "asymmetry": 0.46, "Vzz_axis": "towards a neighbouring Mo", "isotope": "17O", "quadrupole_coupling_size_MHz": 2.43, "highest_NQR_line_MHz": 0.701}, "O7": {"Vzz_1e21_V_per_m2": 3.37, "asymmetry": 0.64, "Vzz_axis": "towards a neighbouring Mo", "isotope": "17O", "quadrupole_coupling_size_MHz": 2.09, "highest_NQR_line_MHz": 0.586}, "O8": {"Vzz_1e21_V_per_m2": 3.2, "asymmetry": 0.6, "Vzz_axis": "at 27° to its shortest bond (to Mo)", "isotope": "17O", "quadrupole_coupling_size_MHz": 1.98, "highest_NQR_line_MHz": 0.56}, "O9": {"Vzz_1e21_V_per_m2": 4.02, "asymmetry": 0.94, "Vzz_axis": "towards a neighbouring Mo", "isotope": "17O", "quadrupole_coupling_size_MHz": 2.49, "highest_NQR_line_MHz": 0.665}, "O10": {"Vzz_1e21_V_per_m2": 3.82, "asymmetry": 0.51, "Vzz_axis": "at 21° to its shortest bond (to Mo)", "isotope": "17O", "quadrupole_coupling_size_MHz": 2.36, "highest_NQR_line_MHz": 0.678}, "O11": {"Vzz_1e21_V_per_m2": -4.13, "asymmetry": 0.74, "Vzz_axis": "at 89° to its shortest bond (to Mo)", "isotope": "17O", "quadrupole_coupling_size_MHz": 2.56, "highest_NQR_line_MHz": 0.705}, "O12": {"Vzz_1e21_V_per_m2": 3.11, "asymmetry": 0.3, "Vzz_axis": "at 30° to its shortest bond (to Mo)", "isotope": "17O", "quadrupole_coupling_size_MHz": 1.92, "highest_NQR_line_MHz": 0.567}, "O13": {"Vzz_1e21_V_per_m2": 14.6, "asymmetry": 0.21, "Vzz_axis": "towards a neighbouring O", "isotope": "17O", "quadrupole_coupling_size_MHz": 9.02, "highest_NQR_line_MHz": 2.68}, "O14": {"Vzz_1e21_V_per_m2": 3.43, "asymmetry": 0.63, "Vzz_axis": "towards a neighbouring Mo", "isotope": "17O", "quadrupole_coupling_size_MHz": 2.13, "highest_NQR_line_MHz": 0.598}, "O15": {"Vzz_1e21_V_per_m2": 3.52, "asymmetry": 0.64, "Vzz_axis": "towards a neighbouring Mo", "isotope": "17O", "quadrupole_coupling_size_MHz": 2.18, "highest_NQR_line_MHz": 0.612}, "O16": {"Vzz_1e21_V_per_m2": 14.5, "asymmetry": 0.02, "Vzz_axis": "towards a neighbouring O", "isotope": "17O", "quadrupole_coupling_size_MHz": 8.95, "highest_NQR_line_MHz": 2.68}, "O17": {"Vzz_1e21_V_per_m2": -19.4, "asymmetry": 0.04, "Vzz_axis": "towards a neighbouring Ni", "isotope": "17O", "quadrupole_coupling_size_MHz": 12.0, "highest_NQR_line_MHz": 3.6}, "O18": {"Vzz_1e21_V_per_m2": -4.27, "asymmetry": 0.71, "Vzz_axis": "at 89° to its shortest bond (to Mo)", "isotope": "17O", "quadrupole_coupling_size_MHz": 2.64, "highest_NQR_line_MHz": 0.734}, "O19": {"Vzz_1e21_V_per_m2": 3.37, "asymmetry": 0.27, "Vzz_axis": "at 30° to its shortest bond (to Mo)", "isotope": "17O", "quadrupole_coupling_size_MHz": 2.09, "highest_NQR_line_MHz": 0.617}}}, "ground_state": {"method": "r²SCAN+U", "program": "our DFT code", "energy_above_hull_meV_per_atom": 79, "magnetic_order": "antiferromagnetic"}, "notes_on_the_results": {"notes": ["By Löwdin's projections, O13's p orbital along the axis of Vzz holds 1.17 electrons, and the two across it 1.52 each on average; O16's p orbital along the axis of Vzz holds 1.16 electrons, and the two across it 1.46 each on average; O17's p orbital along the axis of Vzz holds 1.80 electrons, and the two across it 1.21 each on average. These counts move charge from anions to cations, so they compare only between sites with like neighbours, and to about 0.03 electron. In our tests such counts followed large changes of a gradient, but not always those of about 10%.", "Where the asymmetry is near 1, Vzz's sign and axis say little.", "The remaining notes are on the crystal's structure and ground state.", "The crystal holds O₂ or O₃ units that are hardly reduced. They gain from oxygen's fitted energy without having reacted, so it looks more stable than it is."]}, "run_times": {"this_property": ["Our DFT code, r²SCAN+U single point with electric field gradients (54 atoms, 64 k-points, spin-polarised): 8.8 min on 16 vCPUs (AMD EPYC).", "Our DFT code, r²SCAN+U single point (54 atoms, 64 k-points, spin-polarised): 8.9 min on 16 vCPUs (AMD EPYC).", "Together these used 4.7 vCPU-hours."]}}